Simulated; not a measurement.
{"formula": "NiIr3", "space_group": "R-3m", "property": "electric field gradients and quadrupole couplings", "method": {"name": "r²SCAN", "program": "our DFT code", "known_error": "These runs use our DFT code's usual PAW data, as the ground state did."}, "notes": ["The gradients are for atoms at rest. Vzz is the tensor's principal value of largest size. A coupling is the size of eQVzz/h, for the isotope's tabulated quadrupole moment Q (Stone, IAEA, INDC(NDS)-0833, 2021). A site's number counts its element's sites in the structure's order.", "Spin–orbit coupling is left out, which can move the gradients at and beside Ir. In our tests it moved some heavy elements' by next to nothing, and Bi's in Bi₂Se₃ by over half.", "The gradients are those of the magnetic state, whose order, uneven filling of the orbitals or slight distortion can give a site a gradient or an asymmetry that the structure's symmetry forbids. Where it makes a site's atoms differ, the largest is given. An NQR line leaves out the hyperfine field of that order, which would split it.", "The remaining notes are on the crystal's structure and ground state.", "r²SCAN can give a metal moments that are too large, or that the real one lacks, and can choose the wrong order."], "caution": "Some of these results are doubtful; see the notes after them.", "structure": {"cell": {"a": 2.693, "c": 25.709}, "sites": [["Ni", "3a", 0, 0, 0], ["Ir", "3b", 0, 0, 0.5], ["Ir", "6c", 0, 0, 0.2533]], "relaxed_in": "r²SCAN", "starting_structure": "a calculated one from the Alexandria database"}, "values": {"sites": {"Ni": {"Vzz_1e21_V_per_m2": 0.56, "asymmetry": 0.0, "isotope": "61Ni", "quadrupole_coupling_size_MHz": 2.17, "highest_NQR_line_MHz": 1.09}, "Ir1": {"Vzz_1e21_V_per_m2": 2.74, "asymmetry": 0.0, "Vzz_axis": "along c", "isotope": "191Ir", "quadrupole_coupling_size_MHz": 54.1, "highest_NQR_line_MHz": 27.0}, "Ir2": {"Vzz_1e21_V_per_m2": 1.87, "asymmetry": 0.0, "Vzz_axis": "along c", "isotope": "191Ir", "quadrupole_coupling_size_MHz": 36.9, "highest_NQR_line_MHz": 18.4}}}, "ground_state": {"method": "r²SCAN", "program": "our DFT code", "energy_above_hull_meV_per_atom": 32, "magnetic_order": "ferromagnetic", "kind_of_order_is_decided_in_this_method": false}, "notes_on_the_results": {"notes": ["At Ir2, a coarser mesh of k-points changes the gradient by 11%.", "By Löwdin's projections in our DFT code, Ir1's d orbitals hold 7.86 electrons, and dxy + dx²−y² − (dxz + dyz)/2 − dz² is 0.00, with z along the axis of Vzz; Ir2's d orbitals hold 7.91 electrons, and dxy + dx²−y² − (dxz + dyz)/2 − dz² is −0.09, with z along the axis of Vzz. These counts move charge from anions to cations, so they compare only between sites with like neighbours, and to about 0.03 electron. A positive imbalance makes Vzz more positive, but uneven p orbitals, which aren't counted, often outweigh it.", "The gradient at Ir1 and Ir2 is less sure than the known error says.", "The gradient at Ni is less sure than the known error says. In our repeats of gradients over 0.3 × 10²¹ V/m² that passed our other checks, our DFT code's and VASP's sizes differed by over a quarter at 17 of 48 sites of Ni, against 4% of the sites of most other elements.", "At Ni, a coarser mesh of k-points may change the gradient by up to a quarter, or by 0.04 × 10²¹ V/m² where it is small.", "The remaining notes are on the crystal's structure and ground state.", "Another structure of this formula, one from the Materials Project in space group I4/mmm, lies 14 meV per atom below the crystal.", "The magnetic order is undecided, since the lowest states are too close to rank with confidence."]}, "run_times": {"this_property": ["Our DFT code, r²SCAN single point with electric field gradients (4 atoms, 21,296 k-points, spin-polarised): 2.9 min on 16 vCPUs (Intel Xeon).", "Our DFT code, r²SCAN single point with electric field gradients on a coarser k-mesh as a check (4 atoms, 8,192 k-points, spin-polarised): 2.5 min on 4 vCPUs (Intel Xeon).", "Our DFT code, r²SCAN single point (4 atoms, 5,400 k-points, spin-polarised): 39 s on 16 vCPUs (AMD EPYC).", "Together these used 66 vCPU-minutes."]}}